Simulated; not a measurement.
{"formula": "Sc3AgIn2", "space_group": "P4/mmm", "property": "electric field gradients and quadrupole couplings", "method": {"name": "r²SCAN", "program": "dft", "known_error": "In our tests on 74 crystals, none a known magnet or with a U, 83 quadrupole couplings lay typically 10% from the measured ones, but small ones can be far off, and in four salts with nearly degenerate d orbitals Fe's Mössbauer splittings were mostly 1.6 to 3 times too large."}, "notes": ["The gradients are for atoms at rest. Vzz is the tensor's principal value of largest size. A coupling is the size of eQVzz/h, for the isotope's tabulated quadrupole moment Q (Stone, IAEA, INDC(NDS)-0833, 2021). A site's number counts its element's sites in the structure's order.", "Spin–orbit coupling is left out, which can move the gradients at and beside In. In our tests it moved some heavy elements' by next to nothing, and Bi's in Bi₂Se₃ by over half.", "The gradients are those of the magnetic state, whose order, uneven filling of the orbitals or slight distortion can give a site a gradient or an asymmetry that the structure's symmetry forbids. Where it makes a site's atoms differ, the largest is given. An NQR line leaves out the hyperfine field of that order, which would split it.", "The remaining notes are on the crystal's structure and ground state.", "r²SCAN can give a metal moments that are too large, or that the real one lacks, and can choose the wrong order."], "caution": "Some of these results are doubtful; see the notes after them.", "structure": {"cell": {"a": 3.353, "c": 11.514}, "sites": [["Sc", "1a", 0, 0, 0], ["Sc", "2g", 0, 0, 0.3486], ["Ag", "1d", 0.5, 0.5, 0.5], ["In", "2h", 0.5, 0.5, 0.1765]], "relaxed_in": "r²SCAN", "starting_structure": "a calculated one from the Alexandria database"}, "values": {"sites": {"Sc1": {"Vzz_1e21_V_per_m2": 0.78, "asymmetry": 0.0, "isotope": "45Sc", "quadrupole_coupling_size_MHz": 4.12, "highest_NQR_line_MHz": 0.884}, "Sc2": {"Vzz_1e21_V_per_m2": 0.82, "asymmetry": 0.0, "isotope": "45Sc", "quadrupole_coupling_size_MHz": 4.39, "highest_NQR_line_MHz": 0.94}, "Ag": {"Vzz_1e21_V_per_m2": 5.24, "asymmetry": 0.0}, "In": {"Vzz_1e21_V_per_m2": -9.33, "asymmetry": 0.0, "Vzz_axis": "along c", "isotope": "115In", "quadrupole_coupling_size_MHz": 174, "highest_NQR_line_MHz": 29.0}}}, "ground_state": {"method": "r²SCAN", "program": "dft", "energy_above_hull_meV_per_atom": 19, "magnetic_order": "antiferromagnetic"}, "notes_on_the_results": {"notes": ["By Löwdin's projections, In's p orbital along the axis of Vzz holds 1.03 electrons, and the two across it 0.80 each on average. These counts move charge from anions to cations, so they compare only between sites with like neighbours, and to about 0.03 electron. In our tests such counts followed large changes of a gradient, but not always those of about 10%.", "At Sc1, Sc2 and Ag, a coarser mesh of k-points may change the gradient by up to a quarter, or by 0.04 × 10²¹ V/m² where it is small."]}, "run_times": {"this_property": ["r²SCAN single point with electric field gradients, 2 runs (12 atoms, spin-polarised): 25 s (484 k-points) and 38 s (784 k-points) on 16 vCPUs (AMD EPYC).", "r²SCAN single point (12 atoms, 484 k-points, spin-polarised): 28 s on 16 vCPUs (AMD EPYC).", "Together these used 24 vCPU-minutes."]}}